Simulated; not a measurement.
{"formula": "Rb2WI2Cl4", "space_group": "I4/mmm", "property": "altermagnetism and spin splitting", "method": {"name": "r²SCAN+U+rVV10 (U = 3 eV on W)", "program": "dft", "known_error": "Its classing of a given order agreed with a second analysis for all 137 antiferromagnets in our tests, so it is as sure as the calculated order and structure."}, "notes": ["The values leave out spin–orbit coupling.", "The remaining notes are on the crystal's structure and ground state.", "The magnetic orders were compared without spin–orbit coupling, which is strong on W, and can change which is lowest.", "r²SCAN+U+rVV10 can choose the wrong magnetic order, or give one to a crystal that really has none."], "caution": "The crystal's structure or ground state is in some doubt; see the notes after the results.", "values": {"is_altermagnet": false, "largest_spin_moment_within_a_sphere_μB": 1.25}, "structure": {"cell": {"a": 7.385, "c": 10.744}, "sites": [["Rb", "4d", 0, 0.5, 0.25], ["W", "2a", 0, 0, 0], ["I", "4e", 0, 0, 0.2604], ["Cl", "8h", 0.2282, 0.2282, 0]], "relaxed_in": "r²SCAN+U+rVV10 (U = 3 eV on W)", "starting_structure": "a calculated one from the Alexandria database"}, "ground_state": {"method": "r²SCAN+U+rVV10", "program": "dft", "energy_above_hull_meV_per_atom": 17, "magnetic_order": "antiferromagnetic"}, "notes_on_the_results": {"notes": ["In the calculated order, spins are parallel out to 7.38 Å, and opposed in all of the W–W pairs at 7.49 Å and in none at 10.44 Å. The real crystal's pattern can be another.", "It isn't an altermagnet, since a translation takes one spin's atoms to the other's, which makes the two spins' bands the same at every k-point. None of the orders that were searched is one.", "The remaining notes are on the crystal's structure and ground state.", "The gap in r²SCAN+U+rVV10 may be too narrow, but a U on Mo or W can also open a gap in a crystal that is really a metal."]}}